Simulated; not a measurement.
{"molecule": "ZrMe", "what": "The cross section and rate for the ionisation of methylzirconium by electrons, with its polarisability, in the gas", "formula": "CH3Zr", "ligands": {"Me": "methyl"}, "about": "Each species is calculated as one molecule in vacuum, in its lowest form found. Molecules are chosen to fill series, and some have never been made.", "series": ["The ions of MMe, in the gas", "The ions of ZrX, in the gas", "The ions of ZrCpₙMe, in the gas", "The ions of Zr(MeCp)ₙMe, in the gas", "The ions of ZrMeₙ, in the gas", "The ions of ZrMeFₙ, in the gas", "The ions of ZrMeClₙ, in the gas"], "method": {"structure": "The lowest form found of the neutral, a doublet, from starts that the learned potential OrbMol-v2 proposed. It was relaxed in ωB97X-D3(BJ), in PySCF.", "cross_section": "The binary-encounter-Bethe (BEB) model of Kim and Rudd (Phys. Rev. A 50, 3954), a formula with no fitted constant, on the binding and kinetic energies of Hartree–Fock orbitals from PySCF 2.15.1. Those are in def2-TZVP. The level with the largest share (78%) of the orbital that ωB97X-D3(BJ)'s ion lacks is moved to ωB97M-V's vertical ionisation energy, as is any that lies above that, and the others keep Hartree–Fock's energies, which are often too deep. The rates depend strongly on those levels, so they're rougher than the peak. It's the total over all the ions that a collision gives, but leaves out excitation followed by autoionisation. Orbitals of like energies are listed together. Atoms beyond Ne have that basis uncontracted, and SBKJC core potentials, after Huo and Kim (Chem. Phys. Lett. 319, 576). Ionisation from those cores is left out.", "on_G₀W₀'s_levels": "The same sum, on ωB97X-D3(BJ)'s orbitals in that basis, with their binding energies from PySCF's G₀W₀ (density-fitted, by analytic continuation), and with no level moved. Each estimates a band of the photoelectron spectrum, without spin–orbit coupling, though beyond about 20 eV a real band often breaks up into satellites. Levels that DFT puts deeper than 40 eV only keep DFT's energies, and are marked so. A level's make-up is Löwdin's, in the free atoms' orbitals. Each spin has levels of its own, which only roughly stand for the ion's multiplets.", "dipole_and_polarisability": "ωB97M-V without its VV10 term, in PySCF, with all electrons in x2c-TZVPPall and diffuse functions. The polarisability is the electronic part alone, from the dipole in small static fields."}, "checks_against_measurements": ["On 1 measured peak cross section of a transition metal's compound, BEB on Hartree–Fock's levels is off by 0.30 Å² (2.0%), but that is too few to judge. BEB on G₀W₀'s levels is off by 9.7%.", "The rates, and the cross sections away from the peak, aren't checked.", "On 23 measured first photoelectron bands of transition metals' compounds (mostly closed shells), G₀W₀ is off by a mean of 0.25 eV (2.6%) and at most 0.7 eV, which passes the limit of 5% that was set beforehand. Their deeper levels aren't checked.", "On 16 measured polarisabilities (of hydrides, halides, three metallocenes and OsO4), ωB97M-V is off by a mean of 0.31 Å³ (3.6%), which passes the limit of 6% that was set beforehand, as do its trends. It had no case like this one, so this counts as unchecked."], "doubts": ["Some of these results are doubtful; see the notes after them."], "vertical_ionisation_energy_eV": {"ωB97M-V": 6.22, "PBE0-D3(BJ)": 6.1, "r²SCAN-D4": 6.16, "B2GP-PLYP-D3(BJ)": 6.1, "CCSD(T)": 6.29}, "Hartree–Fock_orbitals_[binding_eV,kinetic_eV,electrons]": [[5.9, 11.7, 1, "moved to the ionisation energy"], [6.9, 15.8, 1], [8.8, 38.2, 1], [10.7, 32.1, 2], [14.8, 24.8, 4], [24.7, 33.4, 2], [39.9, 41.7, 2], [41.1, 40.9, 2], [42.0, 40.6, 2], [68.5, 27.7, 2], [304.3, 435.9, 2]], "BEB_cross_section_Å²": {"8 eV": 0.929, "10 eV": 2.12, "12 eV": 3.26, "15 eV": 4.68, "20 eV": 6.69, "30 eV": 8.69, "50 eV": 9.64, "70 eV": 9.46, "100 eV": 8.73, "200 eV": 6.5, "500 eV": 3.67, "1000 eV": 2.19}, "its_peak": {"eV": 54, "Å²": 9.65}, "BEB_rate_coefficient_for_Maxwellian_electrons_m³_per_s": {"kT = 2 eV": {"value": 2.3e-15, "with_the_methods'_highest_and_lowest_ionisation_energies": [2.2e-15, 2.4e-15]}, "kT = 3 eV": {"value": 9.4e-15, "with_the_methods'_highest_and_lowest_ionisation_energies": [9.1e-15, 9.8e-15]}, "kT = 5 eV": {"value": 3.4e-14, "with_the_methods'_highest_and_lowest_ionisation_energies": [3.3e-14, 3.5e-14]}, "kT = 10 eV": {"value": 1.1e-13, "with_the_methods'_highest_and_lowest_ionisation_energies": [1.1e-13, 1.1e-13]}}, "on_G₀W₀'s_levels": {"G₀W₀_levels_[binding_eV,kinetic_eV,electrons,make-up]": [[6.0, 12.9, 1, "79% Zr 5s"], [6.6, 15.1, 1, "73% Zr 5s, 24% Zr 4d"], [7.0, 38.1, 1, "97% Zr 4d"], [10.0, 33.0, 2, "65% C 2p, 20% Zr 4d"], [13.9, 25.4, 4, "57% C 2p, 37% H 1s"], [21.6, 34.2, 2, "51% C 2s, 41% H 1s"], [36.7, 41.2, 3, "99% Zr 4p"], [37.6, 41.0, 3, "99% Zr 4p"], [60.7, 27.9, 2, "98% Zr 4s", "DFT's"], [278.6, 435.5, 2, "99% C 1s", "DFT's"]], "BEB_cross_section_Å²": {"8 eV": 1.33, "10 eV": 2.76, "12 eV": 4.12, "15 eV": 5.78, "20 eV": 7.94, "30 eV": 10.1, "50 eV": 11.0, "70 eV": 10.8, "100 eV": 9.87, "200 eV": 7.29, "500 eV": 4.08, "1000 eV": 2.43}, "its_peak": {"eV": 52, "Å²": 11.0}, "BEB_rate_coefficient_for_Maxwellian_electrons_m³_per_s": {"kT = 2 eV": 3.1e-15, "kT = 3 eV": 1.2e-14, "kT = 5 eV": 4.1e-14, "kT = 10 eV": 1.3e-13}, "agreement": "Its first level, at 5.99 eV, is 3% below ωB97M-V's vertical ionisation energy without its spin–orbit shift. Its peak is 14% above that on Hartree–Fock's levels, and its rate at kT = 3 eV is 28% above theirs."}, "in_ωB97M-V": {"dipole_moment_D": 0.67, "mean_polarisability_Å³": "It has no value, since the dipole didn't change linearly with the field."}, "atoms_in_ωB97X-D3(BJ)_Å": "Zr 0.000 0.000 0.000; C -0.574 1.244 -1.671; H -1.562 1.681 -1.474; H -0.627 0.651 -2.593; H 0.151 2.056 -1.814", "notes_on_the_results": {"doubts": ["The methods disagree on the spin of ZrMe: the quartet is lower in PBE0-D3(BJ) and r²SCAN-D4, by up to 0.15 eV. The relaxed ZrMe is taken as the doublet in every method.", "In the reference determinant of CCSD(T), ZrMe is a mixture of spins (⟨S²⟩ is 1.03, against 0.75 for a pure doublet), which makes CCSD(T) and B2GP-PLYP-D3(BJ) less sure."]}, "run_times": ["ωB97X-D3(BJ) relaxations of a neutral species, with its vibrations, and its single points in four functionals and with spin–orbit coupling, and its ions at that structure, its Hartree–Fock orbitals and its dipole in small fields, in PySCF (5 atoms): 494 s on 4 vCPUs (AMD EPYC).", "ωB97X-D3(BJ) single points of a neutral and its cation, with the neutral's Hartree–Fock orbitals and G0W0 levels, in PySCF (5 atoms): 20 s on 4 vCPUs (Intel Xeon)."]}